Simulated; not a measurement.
{"formula": "K6BaCl8", "space_group": "Fm-3m", "property": "band gap", "method": {"name": "HSE06, without phonons or spin–orbit coupling, but for the values that name the coupling", "program": "dft"}, "notes": ["Coordinates of k are in the reciprocal axes of the conventional cell."], "values": {"band_gap_eV": 6.64, "gap_type": "direct", "valence_top_at": "Γ", "conduction_bottom_at": "Γ", "least_direct_gap_eV": 6.64, "band_gap_with_spin_orbit_eV": 6.6}, "structure": {"cell": {"a": 12.573}, "sites": [["K", "24d", 0, 0.25, 0.25], ["Ba", "4a", 0, 0, 0], ["Cl", "8c", 0.25, 0.25, 0.25], ["Cl", "24e", 0.2401, 0, 0]], "relaxed_in": "r²SCAN+rVV10", "starting_structure": "a calculated one from the Alexandria database"}, "ground_state": {"method": "r²SCAN+rVV10", "program": "dft", "energy_above_hull_meV_per_atom": 50, "band_gap_eV": 5.87, "magnetic_order": "none"}, "notes_on_the_results": {"notes": ["The valence bands are as high at a point near k = (0.4, 0.4, 0), to within 0.01 eV.", "The gap with spin–orbit coupling is HSE06's, less the 0.04 eV that the coupling takes from the gap in r²SCAN on this structure."], "on_the_method": {"known_error": "In our tests on 19 halides to which it gave over 6 eV, HSE06 was 2 eV narrower than the measured gap on average."}}, "run_times": {"this_property": ["HSE06 single point with band energies (15 atoms, 16 k-points, bands at 3 k-points): 45 s on 16 vCPUs (Intel Xeon).", "r²SCAN single point, 2 runs (15 atoms): 9 s (3×3×3 k-mesh) and 14 s (5×5×5 k-mesh) on 4 vCPUs (Intel Xeon).", "r²SCAN single point with band energies, 2 runs (15 atoms, 3×3×3 k-mesh): 18 s (bands at 22 k-points) and 20 s (bands at 9 k-points) on 4 vCPUs (Intel Xeon).", "r²SCAN+SOC single point with band energies (15 atoms, 3×3×3 k-mesh, with a search for the band edges over many further k-points): 23 s on 16 vCPUs (Intel Xeon).", "Together these used 22 vCPU-minutes.", "Of these, the runs added for a study of the band edges with spin–orbit coupling (methods run: r²SCAN, r²SCAN+SOC) used 10 vCPU-minutes.", "A calculation may also rest on runs that weren't added for it."]}}